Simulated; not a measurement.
{"material": "amorphous As₃₈Te₆₂", "family": "selector and phase-change alloys", "design": {"base": "Te", "second": "As", "second_percent": 38, "third": null, "third_percent": 0, "fourth": null, "fourth_percent": 0}, "nominal_atomic_percent": {"As": 38.0, "Te": 62.0}, "method": "One cell of this glass. A learned potential (a NEP) made a melt of about 100 atoms at 1400 K. The DFT code then cooled it on r²SCAN+rVV10's own forces, from 1200 to 300 K at 14 K/ps under 0.3 GPa, at Γ, with large-core PAW datasets, a cutoff of 300 eV, a smearing of 0.15 eV, steps of 12 fs and a loose convergence of the electrons. It then relaxed the atoms and the volume at 0 K, with its usual datasets. One cell's values scatter about the glass's. The load was chosen to bring six trial glasses near their measured densities when a learned potential cooled them. So fast a quench leaves more disorder than a real glass has, and the composition may really crystallise or unmix. The DFT code calculated the cells in r²SCAN+rVV10 at Γ, without spin. A cell counts as relaxed if no force is over 0.15 eV/Å. A learned potential proposes how the ions follow a strain or a field, and directions in which it slides are pinned. That can leave one cell's modulus a fifth too high. The moduli are Voigt's averages, an upper bound. Neighbours are counted within 0.4 Å of the sum of their covalent radii but not across four-membered rings, and their means are over the atoms. The mean bond length averages each kind of bond's median. The formation energy is from the elements' crystals, in the same build and at the same cutoff but on their own k-meshes, with no correction. The electrons' responses are plain r²SCAN's. ε∞ and the Born charges are by perturbation theory, on a shifted 2×2×2 mesh. The spectrum is the DFT code's, of independent electrons on a 2×2×2 mesh, with the empty bands raised by HSE06's shift. Tauc's line is fitted where α is 100,000 to 400,000 per cm. The index is at 1550 nm, from that spectrum alone. The index leaves out the defects' absorption, below the Tauc gap or under 0.25 eV in r²SCAN. From that cut up to the foot of the range of Tauc's fit, or to 0.2 eV above the cut if that is higher, ε₂ is capped by a curve of Tauc's form, (1 − cut/E)², which is scaled to meet the spectrum there, so that ε₂ falls to zero with no step. That shape is a choice. The cut, and the share of ε₂ that the cap keeps, are the whole glass's. A nearly gapless cell's index can be a fifth from the others'.", "check_against_measurements": "None of these values has been checked against measurements.", "atoms_in_the_cell": {"As": 38, "Te": 62}, "density_g_per_cm3": 5.387, "youngs_modulus_gpa": null, "mean_coordination": 2.46, "mean_bond_length_angstrom": 2.658, "formation_energy_ev_per_atom": 0.107, "static_dielectric_constant": 23.515, "refractive_index": 4.204, "tauc_gap_ev": 0.702, "bulk_modulus_gpa": null, "shear_modulus_gpa": null, "electronic_dielectric_constant": 15.619, "hse06_gap_between_levels_at_gamma_ev": 0.839, "failures": [], "structure_relaxed_by_dft": {"cubic_cell_side_angstrom": 14.912, "positions_angstrom": {"As": [[14.254, 11.116, 13.289], [13.269, 0.92, 9.961], [4.409, 14.457, 5.098], [6.15, 3.455, 13.036], [8.865, 8.24, 9.224], [1.234, 14.683, 8.799], [1.718, 5.068, 5.521], [5.471, 10.984, 3.433], [10.341, 9.748, 6.217], [10.388, 11.47, 13.951], [3.884, 1.697, 3.951], [13.411, 3.91, 6.819], [1.755, 10.603, 7.922], [4.604, 3.371, 5.686], [1.61, 1.494, 12.298], [7.6, 9.968, 7.943], [3.477, 14.795, 11.788], [11.927, 2.328, 11.485], [9.384, 6.062, 3.724], [10.773, 3.453, 9.58], [1.861, 12.921, 11.225], [7.67, 11.991, 3.995], [10.905, 13.286, 2.482], [1.494, 11.873, 14.461], [7.237, 11.846, 10.953], [8.58, 0.531, 10.23], [11.046, 9.12, 8.502], [6.825, 3.979, 10.687], [10.543, 6.088, 5.906], [12.612, 13.618, 10.804], [14.248, 5.685, 5.271], [13.552, 1.217, 0.973], [2.758, 10.982, 12.479], [4.04, 3.264, 0.468], [11.85, 8.117, 5.149], [4.377, 6.292, 2.948], [5.868, 10.22, 9.706], [0.337, 3.328, 8.399]], "Te": [[8.411, 6.277, 7.53], [10.812, 6.306, 13.566], [14.911, 8.365, 2.32], [12.544, 6.988, 1.62], [9.701, 5.599, 11.183], [5.604, 1.809, 2.008], [6.407, 9.809, 0.528], [2.631, 8.816, 9.661], [6.182, 4.933, 4.324], [7.092, 13.59, 9.018], [8.37, 2.399, 13.889], [11.523, 4.616, 2.952], [12.441, 5.357, 8.787], [10.138, 11.34, 9.682], [7.088, 8.515, 3.016], [10.559, 14.441, 4.843], [4.635, 2.774, 9.686], [1.149, 6.342, 14.558], [10.971, 0.544, 0.976], [3.218, 12.682, 8.922], [13.893, 3.795, 12.35], [8.608, 9.505, 13.764], [5.2, 11.921, 13.07], [6.536, 2.144, 7.039], [3.391, 7.991, 14.56], [12.543, 10.435, 0.31], [1.93, 5.345, 8.092], [2.573, 10.122, 1.222], [9.598, 2.061, 3.565], [2.529, 4.541, 2.212], [6.182, 8.288, 11.523], [14.164, 10.364, 4.136], [4.671, 10.676, 5.911], [11.315, 10.071, 11.874], [11.713, 11.965, 5.961], [1.437, 1.48, 6.83], [1.017, 14.567, 3.41], [1.995, 1.559, 0.028], [4.026, 14.288, 14.28], [8.89, 5.196, 0.376], [6.428, 5.836, 14.252], [9.973, 8.344, 2.53], [14.446, 8.002, 12.938], [8.44, 12.793, 1.584], [7.049, 14.32, 5.043], [6.223, 8.309, 6.471], [11.45, 1.057, 8.12], [7.008, 0.417, 12.346], [13.836, 13.791, 13.116], [14.401, 13.316, 7.411], [9.004, 3.033, 6.129], [14.043, 1.81, 3.469], [14.052, 7.882, 6.681], [14.377, 11.101, 9.064], [12.823, 3.603, 14.898], [2.78, 3.74, 11.55], [14.287, 12.59, 2.334], [0.298, 7.461, 10.331], [10.194, 14.144, 11.842], [5.249, 6.023, 10.139], [3.84, 13.108, 2.93], [2.871, 7.316, 4.864]]}}, "notes_on_the_results": {"why_null": "Values of youngs_modulus_gpa, bulk_modulus_gpa and shear_modulus_gpa that aren't known to be sound are left out."}, "run_times": ["melt and quench on a learned NEP in LAMMPS, and an anneal on PET-MAD-S 1.6, of which only 4 hot melts are used here, 6 runs (100 atoms): 661 to 694 s each on 4 vCPUs (Intel Xeon).", "r²SCAN+rVV10 dynamics in the DFT code, for one of a quench's four stages, 16 runs (100 atoms): 159 to 242 s each on one H100.", "r²SCAN+rVV10 relaxation, 4 runs (100 atoms): 120 to 195 s each on 8 vCPUs (AMD EPYC).", "r²SCAN optical spectrum and HSE06 levels in the DFT code, 4 runs (100 atoms): 134 to 466 s each on 16 vCPUs (AMD EPYC, Intel Xeon).", "r²SCAN+rVV10 elastic constants in the DFT code, with the ions' moves proposed by the learned potential PET-MAD-S 1.6, 4 runs (100 atoms): 185 to 339 s each on 16 vCPUs (AMD EPYC, Intel Xeon).", "r²SCAN response to a field in the DFT code, 4 runs (100 atoms): 23 to 33 s each on one H100.", "r²SCAN+rVV10 force constants in the DFT code, along moves proposed by the learned potential PET-MAD-S 1.6, 4 runs (100 atoms): 100 to 180 s each on 16 vCPUs (AMD EPYC)."]}